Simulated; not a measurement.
{"step": "CoCp2* + O* → Co(Cp)* + cyclo[CH(O)CHCHCHCH]*", "abbreviations": {"Cp": "cyclopentadienyl, C5H5"}, "face": "Co(0001)", "about": "Part of a network of reactions for the thermal atomic layer deposition of Co on itself. The slab was cut from the crystal at rev-vdW-DF2's lattice (a = 2.478, c = 4.003 Å), and is 6.0 Å thick, with its lowest 50% of atoms held. It's a magnet in rev-vdW-DF2, with up to 1.7 μB on an atom, and the learned potentials that proposed its structures take no spin. In rev-vdW-DF2's tests of this slab with Cl, CO and an adatom, a finer k-mesh than the energies' moved an energy of adsorption by up to 0.02 eV (1.2%), a wider cell (where the site was the same) by 0.01 eV (0.7%), and more held layers by 0.02 eV (0.9%), where the percentages are of those energies' mean size. r²SCAN+rVV10 makes the clean slab a stronger magnet than rev-vdW-DF2 does (1.80 μB an atom against 1.67), and can stand apart on it: counted from CH₄ and H₂, it puts a C atom 0.67 eV higher, against at most 0.13 on the pure metals without spin.", "method": "Plane-wave PAW DFT in our DFT code. rev-vdW-DF2 made the structures and vibrations, from starts that learned potentials proposed, and r²SCAN+rVV10, optB88-vdW and RPBE are single points on those structures. optB88-vdW is close kin to rev-vdW-DF2, so their agreement shows little, and RPBE has no dispersion, so it binds large fragments too weakly. A star marks what is adsorbed. Each fragment is alone in its cell on a clean face, where a film that grows is crowded and rough. Energies are electronic, with no zero-point energy unless they say so. The slab is Co100, with its lowest 50 atoms held, in a cell of 1.33 nm² by 25 Å, with a dipole correction. Its k-mesh is 2×2 shifted for structures and 2×2 shifted for energies, which are extrapolated from a Gaussian smearing of 0.2 eV. Each energy had a search for lower electronic states. rev-vdW-DF2's also tested for a magnet, and the other methods have spin only where it found one. Wavenumbers are with the slab held still, so by the reduced mass the stretch of a bond to one of its atoms is too low, by up to about half where that atom is much the lighter. Reactants and products are each at their lowest found, and apart, from runs that aren't among those timed here. For a metal complex that any cycle doses, a whole silane, H2, O2, O3 and N2O, that is only among the forms in which it lands from the gas. Atoms count as bonded within 1.22 times the sum of their covalent radii plus 0.1 Å, and hollows of different stacking aren't told apart.", "search": "The learned potential PET-MAD began 64 scans, and refined the lowest. Another learned potential climbed from 32 copies of the lowest tops. DFT tried 3 of the lowest paths, and a lower one may exist. Moves between sites and conformers are taken to be faster than the step. One calculator jumped between all these structures, which is the likely cause of any warning on its trajectory's energy.", "known_errors": ["Against 15 barriers of small molecules on Ru, Rh, Ir and NiAl, derived from measurements (three are those of functionals that match molecular beams, one of them RPBE), the mean absolute error was 0.41 eV (46% of the mean size) in rev-vdW-DF2, 0.50 (55%) in r²SCAN+rVV10, 0.35 (39%) in optB88-vdW and 0.16 (18%) in RPBE. On average rev-vdW-DF2 put the 7 from the gas 0.56 eV (77%) too low, the 5 splittings on the surface 0.29 eV (31%) too low and the 3 recombinations 0.28 eV (22%) too high. In rev-vdW-DF2, 29 differences between them of over 0.2 eV (0.87 on average) were 58% off, and 86% had the right sign. So rev-vdW-DF2 missed our pass mark (0.2 eV and 25%, with differences under 50% off and 85% right in sign). RPBE met it. Trends between faces are barely tested. No measured case had a halogen, a precursor or a large ligand, or was on Mo or a silicide.", "In all 26 whole reactions that were checked against tabulated enthalpies (of metal halides, carbonyls and RuO₄), all four methods put the way from the gaseous precursor to the film too far uphill, by a mean 1.6 to 1.9 eV a molecule (47% to 57% of the mean size). Their spread doesn't show this error, and how it's shared among the steps is unknown.", "A random 162 steps were searched again on PET-MAD alone, about three times as hard and from another seed. In rev-vdW-DF2 its top was over 0.1 eV lower (about 14% of a typical barrier) in 24, and that much higher in 11. Only 10 of the lower ones were converged saddles that lead to the products, and those were at most 0.5 eV lower.", "As a test of the program alone, VASP made r²SCAN+rVV10 single points on the same structures for 1099 steps of smaller fragments without spin. Its barriers differed from our DFT code's by a mean 0.004 eV (0.6% of their mean size), and by at most 0.03."], "outcome": "On the lowest proposed path DFT couldn't converge this step's saddle, so the barrier is only an estimate, which may be too high or too low. The top is no stationary point: DFT relaxed it with its reacting coordinates held where PET-MAD's path was highest, and with springs on any other bond within the adsorbate that was about to part. Its distances from the slab were held too, as a first relaxation slid away from that point or was otherwise unsound. ", "reaction_energy_eV": {"rev-vdW-DF2": -0.43, "r²SCAN+rVV10": -0.95, "optB88-vdW": -0.29, "RPBE": 0.42, "range": "1.37 eV, 262% of their mean size (0.66 eV without RPBE)", "signs": "differ, but only by RPBE's"}, "in_rev-vdW-DF2": {"apart": {"CoCp2*": "no bond to the slab", "O*": "O to 3 Co", "Co(Cp)*": "Co to 3 Co", "cyclo[CH(O)CHCHCHCH]*": "O to 3 Co; C to 1 Co (×5)"}, "at_the_top": {"bonds_to_the_slab_Å": {"C12–Co(s)": [1.93], "C14–Co(s)": [2.19, 2.22], "C16–Co(s)": [1.95], "C18–Co(s)": [2.09], "C20–Co(s)": [2.1], "O22–Co(s)": [1.82, 1.82, 1.87]}, "own_bonds_Å": {"Co1–C2": 2.06, "Co1–C4": 2.06, "C2–C4": 1.44, "Co1–C6": 2.06, "C4–C6": 1.43, "Co1–C8": 2.05, "C6–C8": 1.44, "Co1–C10": 2.07, "C2–C10": 1.43, "C8–C10": 1.43, "C12–C14": 1.47, "C14–C16": 1.48, "Co1–C18": 2.14, "C16–C18": 1.48, "Co1–C20": 2.13, "C12–C20": 1.48, "C18–C20": 1.49}, "bader_charge_e": -1.3, "bader_charges_e": {"Co1": 0.64, "C2": -0.11, "C4": -0.12, "C6": -0.12, "C8": -0.11, "C10": -0.11, "C12": -0.15, "C14": -0.21, "C16": -0.14, "C18": -0.27, "C20": -0.28, "O22": -0.95}, "work_function_eV": {"clean": 5.22, "with_it": 4.29}, "d_band_centre_of_the_bonded_atoms_when_clean_eV": -1.39, "moment_of_the_cell_μB": {"clean": 165.6, "with_it": 164.71}, "largest_move_of_a_slab_atom_Å": 0.15, "wavenumbers_cm-1": "22 35 46 63 66 89 97 114 136 313 319 330 336 365 372 394 409 486 494 550 558 577 671 683 710 740 780 782 787 791 793 797 801 856 861 865 906 908 930 985 988 990 1001 1031 1031 1101 1176 1211 1225 1240 1270 1284 1313 1318 1393 1401 2931 2971 3044 3054 3080 3119 3127 3135 3138 3149", "structure_Å": "Co1 0.00 0.00 4.02; C2 -1.26 1.25 5.08; H3 -2.28 1.49 4.79; C4 -0.85 0.14 5.89; H5 -1.51 -0.59 6.34; C6 0.57 0.17 5.99; H7 1.19 -0.54 6.53; C8 1.05 1.29 5.23; H9 2.09 1.57 5.09; C10 -0.09 1.96 4.67; H11 -0.06 2.84 4.02; C12 -0.96 -1.60 1.93; H13 -1.86 -2.00 2.42; C14 0.28 -2.37 1.78; H15 0.33 -3.41 2.16; C16 1.43 -1.47 1.97; H17 2.32 -1.78 2.53; C18 0.90 -0.10 2.08; H19 1.51 0.79 2.30; C20 -0.58 -0.18 1.98; H21 -1.29 0.63 2.20; O22 -3.40 -3.21 1.15; Co(s) -0.95 -1.81 0.02; Co(s) 1.54 -1.83 0.06; Co(s) 0.27 0.37 0.14; Co(s) -2.19 -4.00 0.04; Co(s) -3.45 -1.76 0.04; Co(s) -4.73 -3.98 0.08"}}, "notes": ["CoCp2* is taken as it lands from the gas, with no full bond from its Co to the slab. A form with one may be much lower, and may be the one in which it lands on another face.", "Whatever has over nine atoms other than H is in a wider cell than the rest. Each energy is taken against its own cell's clean slab."], "doubts": ["Some of these results are doubtful; see the notes after them."], "notes_on_the_results": {"doubts": ["The top changes the cell's moment by -0.9 μB in rev-vdW-DF2, but by +2.6 in r²SCAN+rVV10, so their magnetic states may differ."]}, "run_times": ["a search for a fragment's poses with the learned potential PET-MAD (121 atoms): 1,423 s on 16 vCPUs (Intel Xeon).", "a search for a step's saddles with the learned potential PET-MAD (122 atoms): 6,595 s on 16 vCPUs (AMD EPYC).", "rev-vdW-DF2 search for a saddle and its ends in our DFT code, with the learned potential PET-MAD choosing the steps (122 atoms): 39,508 s on 16 vCPUs (Intel Xeon).", "rev-vdW-DF2 relaxation of a slab in our DFT code (100 atoms): 225 s on 16 vCPUs (AMD EPYC).", "rev-vdW-DF2 single point on a slab in our DFT code, with a search for lower electronic states, 3 runs (100 to 122 atoms): 300 to 685 s each on 16 vCPUs (AMD EPYC, Intel Xeon).", "r²SCAN+rVV10 single point on a slab in our DFT code, with a search for lower electronic states, 2 runs (100 to 122 atoms): 836 to 1,022 s each on 16 vCPUs (Intel Xeon).", "optB88-vdW single point on a slab in our DFT code, with a search for lower electronic states, 2 runs (100 to 122 atoms): 289 to 487 s each on 16 vCPUs (AMD EPYC, Intel Xeon).", "RPBE single point on a slab in our DFT code, with a search for lower electronic states, 2 runs (100 to 122 atoms): 297 to 386 s each on 16 vCPUs (AMD EPYC, Intel Xeon).", "searches for saddles and their ends with a learned potential, and not DFT (122 atoms): 16 s on one shared H100.", "rev-vdW-DF2 relaxation of a held top in our DFT code, with the learned potential PET-MAD choosing the steps (122 atoms): 330 s on 16 vCPUs (AMD EPYC).", "rev-vdW-DF2 force constants of an adsorbate by finite differences in our DFT code, 4 runs (122 atoms): 2,443 to 5,384 s each on 16 vCPUs (AMD EPYC, Intel Xeon)."]}